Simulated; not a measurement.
{"formula": "Zr3Ni2RhZn3", "space_group": "P-62m", "property": "orbital make-up of the electronic states", "method": {"name": "r²SCAN, with Löwdin's projections of the states", "program": "our DFT code", "known_error": "In our tests on 61 crystals, our DFT code and VASP agreed within 0.05 eV on a centre and 1 point on a share nine times in ten, but another choice of orbitals often changes a share by 10 to 60% of itself, and typically moves a centre by 0.1 eV, or by 0.3 for an early metal's d and 0.7 for a metal's p."}, "notes": ["Our DFT code projects the states on free atoms' orbitals, made orthogonal by Löwdin's method, and our own script averages over energy, so counts and shares are approximate.", "A shell's centre is the mean energy of the middle 80% of its filled states, over all its element's atoms, and its marks are the means around their 10% and 90% points. Its count includes its share of the bonds, so a formally empty shell has one too.", "In our tests against measurement (in arXiv:1505.05245 and arXiv:2007.11150), r²SCAN put the d states of Zn and Cd 1.6 to 3.2 eV too high.", "Energies are from the Fermi level, and states are counted down to −12 eV, or −17 for Zr 4d and Zn 3d. A shell may have gaps between its marks, so its centre is a mean and needn't be a level. Weight in a distant band can pull a mark far out, and the centre too.", "Densities of states are of both spins, and are converged to about 5%, except beside narrow peaks and in dips. Those at the Fermi level are averaged over about 0.1 eV, so beside a steep edge they take in its tail.", "The rest of the states lies in shells that aren't named, such as most elements' outer s, or in no orbital, as between the atoms. Most metals' empty p shells aren't projected on, so their neighbours' counts and shares take in part of that weight."], "values": {"filled_shells": {"Zr 4d": {"electrons_per_atom": 3.3, "centre_eV": -2.27, "lower_mark_eV": -5.2, "upper_mark_eV": -0.3}, "Ni 3d": {"electrons_per_atom": 8.8, "centre_eV": -2.28, "lower_mark_eV": -3.1, "upper_mark_eV": -1.4}, "Rh 4d": {"electrons_per_atom": 8.6, "centre_eV": -2.68, "lower_mark_eV": -4.7, "upper_mark_eV": -1.5}, "Zn 3d": {"electrons_per_atom": 9.9, "centre_eV": -7.28, "lower_mark_eV": -7.5, "upper_mark_eV": -7.0}}, "states_at_the_fermi_level_per_eV_per_atom": 0.67, "mean_states_per_eV_per_atom_in_ranges_from_the_fermi_level": {"−1.5 to 0 eV": 0.58, "−0.3 to 0 eV": 0.73, "0 to 0.3 eV": 0.74, "0 to 1.5 eV": 0.53}, "shares_at_the_fermi_level_percent": {"Zr 4d": 51, "Ni 3d": 12, "Rh 4d": 7, "Zn 3d": 1, "the rest": 29}, "states_at_the_fermi_level_per_eV_per_atom_of_its_element": {"Zr 4d": 1.01, "Ni 3d": 0.37, "Rh 4d": 0.43, "Zn 3d": 0.013}}, "structure": {"cell": {"a": 7.054, "c": 3.301}, "sites": [["Zr", "3f", 0.3941, 0, 0], ["Ni", "2d", "1/3", "2/3", 0.5], ["Rh", "1a", 0, 0, 0], ["Zn", "3g", 0.7192, 0, 0.5]], "relaxed_in": "r²SCAN", "starting_structure": "a calculated one from the Open Quantum Materials Database"}, "ground_state": {"method": "r²SCAN", "program": "our DFT code", "energy_above_hull_meV_per_atom": 36, "magnetic_order": "none"}, "notes_on_the_results": {"notes": ["Within 1.5 eV of the Fermi level the density of states, per eV and atom and averaged over about 0.1 eV, is highest (0.85) at +0.55 eV. It stays above half of that from −1.18 to +1.03 eV. Within 1.5 eV of the Fermi level it is lowest (0.12) at +1.35 eV."]}, "run_times": {"this_property": ["Our DFT code, r²SCAN single point with density of states (9 atoms, 396 k-points, 2,420-point k-mesh for the density of states): 24 s on 16 vCPUs (AMD EPYC)."]}}